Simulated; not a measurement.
{"formula": "NaAg2TaS4", "space_group": "I-42m", "property": "relaxed structure and formation energy", "method": {"name": "r²SCAN+rVV10", "program": "dft"}, "notes": ["A learned potential took the relaxation's first steps, and DFT finished it. No distortion of lower symmetry was looked for, except any that an order of spins or orbitals brings, so the crystal may be unstable against one.", "The values with spin–orbit coupling rest on a further run, with no atom moved. All the others leave it out.", "The hull is built from a list of measured and predicted phases of these elements, in the same method. Most of those were relaxed by a learned potential and then loosely by DFT, which in a few left the potential's cell as it was.", "In our tests the cohesive energies of 22 transition metals missed by 0.4 eV per atom on average, and a compound carries its elements' errors in proportion.", "The formation energy is relative to bcc Na, fcc Ag, bcc Ta and orthorhombic S₈.", "Our list of phases has no other structure of this formula, so none was compared.", "r²SCAN+rVV10 puts Cu's and Ag's filled d levels too high, so such a compound's gap is typically 0.6 to 1.1 eV too narrow, and can close."], "values": {"formation_energy_eV_per_atom": -0.788, "energy_above_hull_meV_per_atom": 25, "cohesive_energy_eV_per_atom": 4.3, "band_gap_eV": 1.48, "gap_is_direct": false, "least_direct_gap_eV": 1.68, "density_g_per_cm3": 4.71, "volume_Å3_per_atom": 24.15, "magnetic_order": "none", "formation_energy_with_spin_orbit_eV_per_atom": -0.785, "band_gap_with_spin_orbit_eV": 1.47, "least_direct_gap_with_spin_orbit_eV": 1.61, "dimensions_of_bonding": 3, "is_polar": false, "nearest_neighbours_Å": {"Ta–S": 2.28, "Ag–S": 2.54, "Na–S": 2.75}, "neighbours": {"Na": "4 S at 2.75 Å [NaS₄ tetrahedron, angles 103 to 124°]", "Ag": "4 S at 2.54 Å [AgS₄ tetrahedron, angles 105 to 118°]", "Ta": "4 S at 2.28 Å [TaS₄ tetrahedron]", "S": "1 Ta at 2.28 Å, 2 Ag at 2.54 Å and 1 Na at 2.75 Å"}, "lowest_mixture_of_other_formulas": [{"formula": "AgTaS3", "space_group": "Cmcm", "share_of_atoms": 0.417, "formation_energy_eV_per_atom": -0.815, "structure_is_from": "the Materials Project"}, {"formula": "Na3TaS4", "space_group": "Fdd2", "share_of_atoms": 0.333, "formation_energy_eV_per_atom": -1.339, "structure_is_from": "the Materials Project"}, {"formula": "Ag2S", "space_group": "P2_1/c", "share_of_atoms": 0.25, "formation_energy_eV_per_atom": -0.107, "structure_is_from": "the Materials Project"}], "energy_above_that_mixture_meV_per_atom": 25}, "structure": {"cell": {"a": 6.095, "c": 10.4}, "sites": [["Na", "2a", 0, 0, 0], ["Ag", "4d", 0, 0.5, 0.25], ["Ta", "2b", 0, 0, 0.5], ["S", "8i", 0.2182, 0.2182, 0.3759]], "relaxed_in": "r²SCAN+rVV10", "before_relaxation": {"source": "a calculated one from the Alexandria database", "space_group": "I-42m", "cell": {"a": 6.14, "c": 10.689}, "sites": [["Na", "2a", 0, 0, 0], ["Ag", "4d", 0, 0.5, 0.25], ["Ta", "2b", 0, 0, 0.5], ["S", "8i", 0.2166, 0.2166, 0.3766]]}}, "notes_on_the_results": {"notes": ["Through its 4 S, Na shares corners with 8 Ag and 4 Ta. Through its 4 S, Ag shares corners with 4 Na, 4 Ag (Ag–S–Ag 116°) and 4 Ta. Through its 4 S, Ta shares corners with 4 Na and 8 Ag.", "No moments survive from a start with parallel spins.", "The band gap is indirect, from the zone-boundary point k = (0.5, 0.5, 0) to the zone-boundary point k = (0, 0, 1). The least direct gap lies at the zone-boundary point k = (0, 0, 1). Here k is in the reciprocal axes of the conventional cell."], "on_the_method": {"known_error": "On compounds with a large volume per atom in our tests, it missed measured formation enthalpies by 0.06 eV per atom and volumes by 1.7% on average. Its competing phases and elements may have used any of our builds. Put on one zero, their energies agreed within 0.13 meV per atom in nine of ten, but about one magnetic run in fifty ended in another state."}}, "run_times": {"relaxation_and_ground_state": ["The learned potential PET-MAD, first guess at the structure, which DFT may not use (8 atoms): 23 s on 4 vCPUs (Intel Xeon).", "r²SCAN+rVV10 single point, 3 runs (8 atoms): from 4 s (32 k-points) to 9 s (75 k-points, spin-polarised) on 4 vCPUs (Intel Xeon), summing to 21 s.", "r²SCAN+rVV10 relaxation (8 atoms, 75 k-points, 5 steps): 9 s on 4 vCPUs (Intel Xeon).", "r²SCAN+rVV10 single point with band energies, 2 runs (8 atoms, 75 k-points): 5 s (bands at 7 k-points) and 9 s (bands at 35 k-points) on 4 vCPUs (Intel Xeon).", "r²SCAN+rVV10+SOC single point with band energies (8 atoms, 32 k-points, bands at 7 k-points): 10 s on 4 vCPUs (Intel Xeon).", "Together these used 5.1 vCPU-minutes."]}}